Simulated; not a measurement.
{"formula": "YPd3Zn2", "space_group": "P6/mmm", "property": "Bader charges", "method": {"name": "r²SCAN, with Bader's analysis of the density", "program": "our DFT code", "known_error": "In our tests on over 100 crystals, our DFT code's and VASP's mean charges of an element differed by 0.01 e in the median, and by about 0.3 e at most, in perchlorates, where our DFT code's match a calculation with all the electrons."}, "notes": ["A Bader charge is not an oxidation state: in a salt it's usually smaller, and in an alloy it also counts how the atoms share the space.", "Our own script averages the atoms' charges, and gives any maximum of the density on a bond between two like atoms of a non-metal or metalloid to those atoms.", "Electrons between the atoms, as in an electride, count as an atom's unless the density has a maximum there."], "values": {"mean_charges_e": {"Y": 1.82, "Pd": -0.72, "Zn": 0.17}, "mean_basin_volumes_Å3": {"Y": 16.8, "Pd": 20.0, "Zn": 13.3}}, "structure": {"cell": {"a": 5.494, "c": 3.963}, "sites": [["Y", "1a", 0, 0, 0], ["Pd", "3g", 0.5, 0, 0.5], ["Zn", "2c", "1/3", "2/3", 0]], "relaxed_in": "r²SCAN", "starting_structure": "a calculated one from the Alexandria database"}, "ground_state": {"method": "r²SCAN", "program": "our DFT code", "energy_above_hull_meV_per_atom": 62, "magnetic_order": "none"}, "notes_on_the_results": {"notes": ["The remaining notes are on the crystal's structure and ground state.", "Another structure of this formula, one from Alexandria in space group P6_3/mmc, lies 48 meV per atom below the crystal."]}, "run_times": {"this_property": ["Our DFT code, r²SCAN single point with Bader charges (6 atoms, 1,053 k-points): 23 s on 4 vCPUs (Intel Xeon)."]}}